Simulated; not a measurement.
{"formula": "SiP", "space_group": "Cmc2_1", "property": "point defect", "of": {"defect": "O on P's site", "site": ["P", "4a", 0, 0.1138, 0.3521]}, "method": {"name": "HSE06 supercell at one k-point, with the atoms held where r²SCAN+rVV10 left them after a search in PBEsol, and corrected for its size", "program": "VASP 6.6.1, with our DFT code for the band gap and the permittivities, and pydefect 0.10.1 for the correction"}, "notes": ["Only the nearest neighbours are listed, so longer bonds may be left out.", "The remaining notes are on the crystal's structure and ground state.", "The gap in r²SCAN+rVV10 is typically 20 to 30% too narrow, by our tests."], "caution": "Some of these results are doubtful; see the notes after them.", "structure": {"cell": {"a": 3.518, "b": 20.508, "c": 13.829}, "sites": [["Si", "4a", 0, 0.0599, 0], ["Si", "4a", 0, 0.1707, 0.0416], ["Si", "4a", 0, 0.202, 0.6129], ["Si", "4a", 0, 0.205, 0.4438], ["Si", "4a", 0, 0.4326, 0.9288], ["Si", "4a", 0, 0.4356, 0.0981], ["P", "4a", 0, 0.0004, 0.6401], ["P", "4a", 0, 0.1138, 0.3521], ["P", "4a", 0, 0.2311, 0.9018], ["P", "4a", 0, 0.3106, 0.6423], ["P", "4a", 0, 0.3444, 0.1897], ["P", "4a", 0, 0.4589, 0.3993]], "relaxed_in": "r²SCAN+rVV10", "starting_structure": "a measured one from the Crystallography Open Database"}, "values": {"host_band_gap_eV": 1.87, "stable_charges": [1, 0, -1], "transition_levels": [{"charges": "+1/0", "above_valence_band_eV": 0.79, "below_conduction_band_eV": 1.08}, {"charges": "0/-1", "above_valence_band_eV": 0.84, "below_conduction_band_eV": 1.04}]}, "ground_state": {"method": "r²SCAN+rVV10", "program": "our DFT code", "energy_above_hull_meV_per_atom": 0, "magnetic_order": "none"}, "notes_on_the_results": {"notes": ["Charges from +1 to −1 were calculated, in a supercell of 72 atoms whose images lie 10.6 Å apart. There, at one mean-value k-point, away from Γ, VASP relaxed eleven defect structures with PBEsol, and then, with r²SCAN+rVV10, the best at each charge that the defect held. A relaxation stops, often at its first step in the second functional, once it is predicted to gain under 4 meV more in the first or 8 meV in the second, and that gain is counted. One that runs out of steps may have up to 50 meV left. The size correction (after Kumagai and Oba) uses a static permittivity of 6.8 to 10.8 by axis. Of three sites it is on the one that is lowest at a charge of +1, by 0.10 and 0.13 eV in PBEsol. Its other charges were started only there, and on another site its levels may differ. Of the six sites that P has, only three were calculated.", "VASP then ran HSE06 on three of the defect's structures and on the perfect cell, with the atoms held. Those are the states that were stable in r²SCAN or might become so, and the hybrid hasn't tested any other charge. The valence-band top is the perfect cell's highest level, moved by r²SCAN's step from its k-point to the true top, and the gap of 1.9 eV is HSE06's by our DFT code.", "As the Fermi level rises through the gap, the defect's charge goes from +1 to 0, then −1. (+1/0) lies 0.79 eV above the valence-band top and 1.08 eV below the conduction-band bottom. (0/−1) lies 0.84 eV above the valence-band top and 1.04 eV below the conduction-band bottom.", "Counting from the valence-band top, the study from r²SCAN+rVV10's energies, in the same gap, has (+1/0) at 0.71 eV; (0/−1) at 0.86 eV.", "At a charge of +1, it has 3 Si at 1.85 to 1.90 Å, where P had 3 Si at 2.26 Å, and lies 0.8 Å off the site. At a charge of 0, with one unpaired electron and 55% of the atoms' spin on one Si, it has 2 Si at 1.70 Å, where P had 3 Si at 2.26 Å (of which 1 Si is now 2.73 Å away), and lies 0.8 Å off the site. At a charge of −1, it has 2 Si at 1.65 to 1.71 Å, where P had 3 Si at 2.26 Å (of which 1 Si is now 2.83 Å away), and lies 0.9 Å off the site.", "The charge 0 is stable by only 0.02 eV, which is within this method's error, so it may not be stable at all."], "on_the_method": {"known_error": "Twenty donors' levels were 0.13 eV from measured ones on average, but the eight deeper than 0.1 eV were 0.3 off and the worst 1.2."}}, "run_times": {"this_property": ["Our DFT code, r²SCAN single point (24 atoms, 20 k-points): 20 s on 4 vCPUs (AMD EPYC).", "Our DFT code, r²SCAN single point (24 atoms, 135 k-points): 18 s on 16 vCPUs (AMD EPYC).", "Our DFT code, r²SCAN single point with band energies, 3 runs (24 atoms, 20 k-points): from 9 s (bands at 15 k-points) to 26 s (bands at 67 k-points) on 16 vCPUs (AMD EPYC), summing to 50 s.", "Our DFT code, HSE06 single point with band energies (24 atoms, 40 k-points, bands at 5 k-points): 3.5 min on 32 vCPUs (AMD EPYC).", "Our DFT code, r²SCAN single point with band energies (24 atoms, 81 k-points, bands at 4 k-points): 11 s on 16 vCPUs (AMD EPYC).", "Our DFT code, r²SCAN DFPT Γ-point phonons, permittivity and Born charges with their ground state (24 atoms, 40 k-points, further k-points of its own for the field's response): 2.0 min on 16 vCPUs (AMD EPYC).", "pydefect, finite-size charge corrections, 12 runs: 2 s each on 4 vCPUs (AMD EPYC), summing to 24 s.", "Its runs, timed or not, include those on the perfect crystal, and the semilocal search for the defect's structures."]}}